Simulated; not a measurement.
{"formula": "SrNp2F11", "space_group": "Ibam", "property": "magnetic ground state among collinear orders", "method": {"name": "r²SCAN+U (U = 1 eV on Np)", "program": "dft", "known_error": "Our tests don't give its error for the magnetic order of a compound of Np or Pu, and it can choose the wrong order, or give one to a crystal that really has none."}, "notes": ["The moments are spins alone, and a site's is that within a sphere whose radius is about 0.4 of its atom's shortest bond.", "The values with spin–orbit coupling rest on a further run, with no atom moved and the spins started along c. All the others leave it out. A small change in an actinide's spin doesn't show that the coupling matters little.", "The polarisation is averaged over about 0.1 eV.", "The moments on neptunium are the spins alone, without the orbital moment, which opposes the spin and is usually as large or larger. The real moments on neptunium, and their order, may be quite different, or they may vanish."], "caution": "Some of these results are doubtful; see the notes after them.", "structure": {"cell": {"a": 8.434, "b": 10.522, "c": 11.412}, "sites": [["Sr", "4a", 0, 0, 0.25], ["Np", "8j", 0.1478, 0.3194, 0], ["F", "4d", 0.5, 0, 0], ["F", "8j", 0.1326, 0.7136, 0], ["F", "16k", 0.0911, 0.1862, 0.1326], ["F", "16k", 0.2338, 0.0743, 0.3692]], "relaxed_in": "r²SCAN+U (U = 1 eV on Np)", "starting_structure": "a calculated one from the Alexandria database"}, "values": {"magnetic_order": "ferromagnetic", "kind_of_order_is_decided_in_this_method": false, "net_moment_μB_per_formula_unit": 5.0, "magnetisation_T": 0.23, "site_moments_μB": {"Np": 2.18}, "spin_polarisation_at_fermi_level_percent": 100, "whole_band_gap_of_the_insulating_spin_eV": 4.81, "with_spin_orbit": {"sizes_of_spin_moments_μB": {"Np": 2.03}, "net_spin_moment_μB_per_formula_unit": 4.7}, "without_it_on_the_same_k_points": {"sizes_of_spin_moments_μB": {"Np": 2.18}, "net_spin_moment_μB_per_formula_unit": 5.0}, "list_of_orders": [{"order": "parallel spins", "energy_meV_per_magnetic_atom": 0}, {"order": "spins opposed in none of the Np–Np pairs at 4.46 Å, none at 4.54 Å and all at 6.14 Å", "energy_meV_per_magnetic_atom": 0.3}, {"order": "spins opposed in none of the Np–Np pairs at 4.46 Å, all at 4.54 Å and all at 6.14 Å", "energy_meV_per_magnetic_atom": 0.9}, {"order": "spins opposed in none of the Np–Np pairs at 4.46 Å, all at 4.54 Å and none at 6.14 Å", "energy_meV_per_magnetic_atom": 1.1}, {"order": "spins opposed in all of the Np–Np pairs at 4.46 Å, all at 4.54 Å and all at 6.14 Å", "energy_meV_per_magnetic_atom": 28}]}, "ground_state": {"method": "r²SCAN+U", "program": "dft", "energy_above_hull_meV_per_atom": 57}, "notes_on_the_results": {"notes": ["By their coarse meshes of k-points, the list's energies can be several meV off.", "The magnetic order is undecided, since the lowest states are too close to rank with confidence. One of them has opposed spins and no net moment, and the values are for another. The pairs that F bridges at over 140° are Np–F–Np at 4.46 Å (157°) and 4.54 Å (180°).", "This is the lowest state found from 11 collinear starts. The list's distances and energies, per Np, are from rougher runs with fewer k-points, on the structure relaxed from parallel spins. With the full k-points, and relaxed only where that promised a gain, the best other state lies 0.3 meV per Np higher. The list leaves out further states, from +7.0 up.", "The electrons with a U may settle in several states, and this is the lowest that a search found in this cell.", "The ground state's Fermi level lies about 0.2 eV above a gap of about 0.7 eV, with 2 electrons between them for every 28 atoms, and about 0.2 eV below a gap of about 1.1 eV, with 2 holes between them for every 28 atoms. It is a half-metal, with its gap in the minority spin.", "The crystal comes out as a metal with its U, which suits insulators: a U favours moments, and an order of charges or orbitals that would open a gap can be missed."]}}